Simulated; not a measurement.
{"formula": "CuAgSn4", "space_group": "C2/c", "property": "electric field gradients and quadrupole couplings", "method": {"name": "r²SCAN", "program": "dft", "known_error": "In our tests on 74 crystals, 83 quadrupole couplings of various elements lay typically 10% from the measured ones, and within 25% four times in five, though small ones can be far off."}, "notes": ["The gradients are for atoms at rest. Vzz is the tensor's principal value of largest size. A coupling is the size of eQVzz/h, for the isotope's tabulated quadrupole moment Q (Stone, IAEA, INDC(NDS)-0833, 2021). A site's number counts its element's sites in the structure's order.", "Spin–orbit coupling is left out, which can move the gradients at and beside Sn. In our tests it moved some heavy elements' by next to nothing, and Bi's in Bi₂Se₃ by over half.", "The remaining notes are on the crystal's structure and ground state.", "r²SCAN puts grey tin, the reference for Sn, about 0.1 eV per atom too far below white tin, the metal (against the real difference in Mehl et al., arXiv:2010.07168). So a metal's formation energy can be about 0.1 eV too high for each Sn atom, as our fit to measured intermetallics also finds, with a wide scatter. That changes its energy above the hull only where elemental Sn is a competing phase."], "caution": "Some of these results are doubtful; see the notes after them.", "structure": {"cell": {"a": 8.655, "b": 15.46, "c": 5.221, "beta": 125.11}, "sites": [["Cu", "4e", 0, 0.0084, 0.25], ["Ag", "4e", 0, 0.3006, 0.25], ["Sn", "8f", 0.1384, 0.152, 0.643], ["Sn", "8f", 0.1806, 0.4341, 0.7062]], "relaxed_in": "r²SCAN", "starting_structure": "a calculated one from the Alexandria database"}, "values": {"sites": {"Cu": {"Vzz_1e21_V_per_m2": -2.63, "asymmetry": 0.07, "Vzz_axis": "along c (towards a neighbouring Cu)", "isotope": "63Cu", "quadrupole_coupling_size_MHz": 14.0, "highest_NQR_line_MHz": 7.0}, "Ag": {"Vzz_1e21_V_per_m2": 2.91, "asymmetry": 0.88}, "Sn1": {"Vzz_1e21_V_per_m2": -3.86, "asymmetry": 0.66}, "Sn2": {"Vzz_1e21_V_per_m2": -7.41, "asymmetry": 0.47}}}, "ground_state": {"method": "r²SCAN", "program": "dft", "energy_above_hull_meV_per_atom": 165, "magnetic_order": "none"}, "notes_on_the_results": {"notes": ["At Cu, a coarser mesh of k-points changes the gradient by 6%.", "By Löwdin's projections, Cu's d orbitals hold 9.72 electrons, and dxy + dx²−y² − (dxz + dyz)/2 − dz² is −0.02, with z along the axis of Vzz. These counts move charge from anions to cations, so they compare only between sites with like neighbours, and to about 0.03 electron. A positive imbalance makes Vzz more positive, but uneven p orbitals, which aren't counted, often outweigh it.", "At Ag, Sn1 and Sn2, a coarser mesh of k-points may change the gradient by up to a quarter, or by 0.04 × 10²¹ V/m² where it is small.", "Where the asymmetry is near 1, Vzz's sign and axis say little.", "The remaining notes are on the crystal's structure and ground state.", "The crystal's relaxation moved far from the starting structure."]}, "run_times": {"this_property": ["r²SCAN single point with electric field gradients, 2 runs (12 atoms): 22 s (320 k-points) and 41 s (648 k-points) on 16 vCPUs (Intel Xeon).", "r²SCAN single point (12 atoms, 320 k-points): 43 s on 16 vCPUs (Intel Xeon).", "Together these used 28 vCPU-minutes."]}}